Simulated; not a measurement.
{"title": "Infrared bands before and after a step. Ge₂H₆(g) → GeH₃* + GeH₃*, at two top atoms that face each other across a trough (bare Si and bare Si) on otherwise H-covered Si(110)", "sort": "dissociative adsorption", "process": "epitaxy on Si from the vapour, or its doping, pretreatment or contamination", "equation": "Ge₂H₆(g) → GeH₃* + GeH₃*", "surface": "H-covered Si(110): unreconstructed. Each dangling bond bears H, except at the reacting site. The site is two top atoms that face each other across a trough (Si and Si), which are bare. What it costs to uncover a site isn't counted. In the equation, * marks a group on the surface.", "molecules": ["digermane"], "series": [{"series": "dissociative adsorption, as the site changes (reaction: Ge₂H₆(g) → GeH₃* + GeH₃*; crystal: Si; face: (110); cover of the other sites: H)", "what_changes": "the site", "here": "at two top atoms that face each other across a trough (bare Si and bare Si)"}, {"series": "dissociative adsorption, as the reaction changes (crystal: Si; face: (110); cover of the other sites: H; at two top atoms that face each other across a trough (bare Si and bare Si))", "what_changes": "the reaction", "here": "Ge₂H₆(g) → GeH₃* + GeH₃*"}], "method": {"structures": "The slab has 5 atomic layers, and was built at the bulk's r²SCAN+rVV10 lattice constants. Its lowest layer is held, as is the underside's ending of H. The top's reconstruction and cover were chosen, and weren't tested against others. A learned potential (or in a few steps a rule) proposed the step's product, and r²SCAN+rVV10 in our DFT code relaxed it and the surface before the step. Lower forms may exist. The periodic cell is 11.53 by 10.87 Å at 90°, with about 10 Å of vacuum along z. For this record each method relaxed all but the 24 held atoms again, in that same cell, by our quasi-Newton optimiser on VASP's forces, to 0.015 eV/Å unless a doubt says otherwise.", "dft": "Plane-wave PAW DFT in VASP 6.6.1, with a cutoff of 520 eV, a 2×2 mesh of k-points shifted from Γ by 0.5 and 0.5 of a step, Gaussian smearing of 0.02 eV, a dipole correction, and no spin unless a note says so. A value is r²SCAN+rVV10's unless it names another method.", "vibrations": "Each method's force constants are from central differences of its forces, at ±0.03 Å, or ±0.015 Å for an H on C, N, O, F or another H. Only the atoms whose positions are listed move: the added and the reacting groups, some other groups whose bond to H the step stretches, shortens or turns, and some of the atoms that hold them. The others are held in place, and atoms that a translation of the slab relates share their constants.", "bands": "A band gathers nearby modes with one assignment, and gives their summed intensity and their mean wavenumber, weighted by the intensities of r²SCAN+rVV10's modes. Another method's modes, and those with every moving H replaced by D, are matched by overlap, and left out where that is poor. Modes under 300 cm⁻¹ aren't given, nor the slab's own, nor most that are dark because like groups move out of phase. A band's coupling is the kinetic energy that the held neighbours would have as free masses, as a share of its own. It's stated from 4%, where the band is less sure, and the band is left out from 8%, or from 30% for a ligand's own motion. Some that are given still lie among the slab's own phonons, and would mix with them.", "assignments": "Our code makes the assignments, by each bond's share of the potential energy and the bends' kinetic energies. Shares are rough for bends, and for bonds in a ring or a bridge, so a name with a share under half is unsure too. “On” lists a group's bonded neighbours, and a dash says nothing of a bond's order. Symmetric and antisymmetric compare a bridge's bonds to like atoms, and otherwise the like bonds of the atom that is named first. A force constant is the Cartesian one between the bond's two atoms, along the bond, and not a valence one.", "intensities": "An intensity is the usual double-harmonic one, per mole of cells, for only the named directions of the field. The normal one is from the slope of the whole cell's dipole, so it includes the slab's screening, and is that for a field in the vacuum. That slope is found from the forces in fields of ±0.1 V/Å. The in-plane one sums both directions, from PBEsol's Born charges by perturbation theory, with no dipole correction. These are rough on so few k-points, and what their sum misses zero by is taken off the slab's own heavy atoms. ", "anharmonicity": "“With anharmonicity” is an estimate for stretches of H, which takes each bond as a Morse oscillator whose exponent is from DFT's forces at ±0.06 Å, with one exponent for all of a carbon's H. It's rough for hydrogen-bonded groups."}, "known_errors": ["Against 31 measured bands of groups on semiconductors, r²SCAN+rVV10's wavenumbers (with anharmonicity for stretches of H, and otherwise harmonic) are a median 0.6% off, or 12 cm⁻¹, with 12 too high. 30 are within 6%, and the worst is 7% off. Of 23 differences of 20 cm⁻¹ or more between like bands, 23 have the right sign, and their median error is 30%. That passed our marks, which were a median of 2.5%, nine in ten within 6%, four signs in five, and differences to 50%.", "Intensities weren't checked on surfaces. In 21 measured bands of 8 small gases, r²SCAN+rVV10's are a median 18% off, and lie between 0.7 and 1.6 times the measured ones, which are themselves unsure by 10 to 20%.", "On 10 structures, letting one more shell of atoms move moved the bands above 1200 cm⁻¹ by a median of under 0.1% (at most 0.9%), and moved or split the lower ones by a median 0.7% (at most 7.4%). The former's intensities of over 10 km/mol changed by a median of under 1% (at most 87%).", "On 10 structures, a cutoff of 800 eV with finer grids (or on a metal a finer k-mesh and semicore shells) moved the bands above 1200 cm⁻¹ by a median 0.4% (at most 0.9%), and moved or split the lower ones by a median 0.2% (at most 2.1%). The former's intensities of over 10 km/mol changed by a median 3% (at most 25%).", "Wavenumbers are unscaled, and are for this one structure at rest, with its periodic images moving in phase. Overtones, Fermi resonances, line widths, temperature, other conformers and sites, and coupling to groups that are held are all left out."], "after_the_step": {"moving_atoms": "Ge₂Si₂H₆", "modes_given": "16 of 30", "bands": [{"assignment": "antisymmetric Ge–H stretch of GeH₃ on Si", "at": "Ge83 Ge84", "modes": 2, "harmonic_per_cm": {"r²SCAN+rVV10": 2169, "rev-vdW-DF2": 2086, "PBEsol": 2094}, "range_per_cm": [2163, 2169], "with_anharmonicity_per_cm": 2092, "harmonic_with_D_per_cm": 1547, "normal_intensity_km_per_mol": {"r²SCAN+rVV10": 1.7, "rev-vdW-DF2": 2.8, "PBEsol": 2.2}, "in_plane_intensity_km_per_mol": {"PBEsol": 330}, "bond_Å": {"r²SCAN+rVV10": 1.525, "rev-vdW-DF2": 1.539, "PBEsol": 1.535}, "force_constant_eV_per_Å2": 16.0}, {"assignment": "Ge–H stretch of GeH₃ on Si", "at": "Ge83 Ge84", "modes": 4, "harmonic_per_cm": {"r²SCAN+rVV10": 2135, "rev-vdW-DF2": 2051, "PBEsol": 2066}, "range_per_cm": [2120, 2155], "by_field_per_cm": {"normal": 2129, "in_plane": 2136}, "with_anharmonicity_per_cm": 2058, "harmonic_with_D_per_cm": 1518, "normal_intensity_km_per_mol": {"r²SCAN+rVV10": 60, "rev-vdW-DF2": 55, "PBEsol": 49}, "in_plane_intensity_km_per_mol": {"PBEsol": 490}, "bond_Å": {"r²SCAN+rVV10": 1.529, "rev-vdW-DF2": 1.542, "PBEsol": 1.538}, "force_constant_eV_per_Å2": 15.7}, {"assignment": "antisymmetric deformation of GeH₃ on Si", "at": "Ge83 Ge84", "modes": 4, "harmonic_per_cm": {"r²SCAN+rVV10": 875, "rev-vdW-DF2": 844, "PBEsol": 832}, "range_per_cm": [860, 895], "harmonic_with_D_per_cm": 622, "normal_intensity_km_per_mol": {"r²SCAN+rVV10": 2.2, "rev-vdW-DF2": 2.4, "PBEsol": 1.5}, "in_plane_intensity_km_per_mol": {"PBEsol": 220}}, {"assignment": "umbrella of GeH₃ on Si", "at": "Ge83 Ge84", "modes": 2, "harmonic_per_cm": {"r²SCAN+rVV10": 775, "rev-vdW-DF2": 747, "PBEsol": 730}, "range_per_cm": [764, 791], "by_field_per_cm": {"normal": 791, "in_plane": 764}, "harmonic_with_D_per_cm": 556, "normal_intensity_km_per_mol": {"r²SCAN+rVV10": 140, "rev-vdW-DF2": 140, "PBEsol": 120}, "in_plane_intensity_km_per_mol": {"PBEsol": 200}}, {"assignment": "rock of GeH₃ on Si", "at": "Ge83 Ge84", "share_percent": 80, "mixed_with": "motion of the slab's own bonds (18%)", "coupling_percent": 4, "modes": 4, "harmonic_per_cm": {"r²SCAN+rVV10": 482, "rev-vdW-DF2": 463, "PBEsol": 455}, "range_per_cm": [470, 501], "normal_intensity_km_per_mol": {"r²SCAN+rVV10": 1.6, "rev-vdW-DF2": 1.7, "PBEsol": 1.3}, "in_plane_intensity_km_per_mol": {"PBEsol": 17}}], "strongest_left_out_for_their_coupling": ["Si–Ge stretch of GeH₃ on Si"], "agreement": "rev-vdW-DF2's wavenumbers lie a mean 3.8% below r²SCAN+rVV10's, and it agrees on the order of 2 of 2 pairs of bands 20 to 200 cm⁻¹ apart. PBEsol's wavenumbers lie a mean 4.6% below r²SCAN+rVV10's, and it agrees on the order of 2 of 2 pairs of bands 20 to 200 cm⁻¹ apart.", "positions_Å": "Si5 5.79 2.63 13.67; Si8 3.82 6.89 13.67; Ge83 3.68 6.30 15.98; Ge84 5.93 3.21 15.98; H85 6.88 4.35 16.33; H86 4.56 3.46 16.59; H87 6.48 1.92 16.61; H88 2.74 5.16 16.33; H89 3.13 7.58 16.61; H90 5.06 6.05 16.59"}, "difference_spectrum": {"about": "r²SCAN+rVV10's harmonic spectrum of the moving groups alone, after the step less before, for a field along the normal, with Gaussian lines 20 cm⁻¹ wide at half height. These are its largest peaks above 960 cm⁻¹ that come from the bands given, each as the km/mol of one line of the same height. A band that only shifts makes a loss beside a gain, though one of the two can be too low or too weak to be listed. Gases aren't included. Nor are any groups that were held, whose intensities can change by as much or more, as an adsorbate screens or turns them.", "peaks": [{"per_cm": 2155, "gain": 16, "mostly": "Ge–H stretch of GeH₃ on Si"}, {"per_cm": 2121, "gain": 45, "mostly": "Ge–H stretch of GeH₃ on Si"}]}, "notes": ["No bands were calculated before the step, where the reacting site has only bare atoms."], "run_times": ["r²SCAN+rVV10 relaxation in VASP, after a rough warm-up in PBEsol (90 atoms): 397 s on 32 vCPUs (AMD EPYC).", "r²SCAN+rVV10 force constants and dipole derivatives by finite differences in VASP, after a rough warm-up in PBEsol, 3 runs (90 atoms): 3,000 to 7,027 s each on 32 vCPUs (AMD EPYC).", "r²SCAN+rVV10 forces in two fields along the normal in VASP, after a rough warm-up in PBEsol (90 atoms): 657 s on 32 vCPUs (AMD EPYC).", "rev-vdW-DF2 relaxation in VASP, after a rough warm-up in PBEsol (90 atoms): 949 s on 16 vCPUs (Intel Xeon).", "rev-vdW-DF2 force constants and dipole derivatives by finite differences in VASP, after a rough warm-up in PBEsol, 2 runs (90 atoms): 3,979 to 6,480 s each on 16 vCPUs (AMD EPYC, Intel Xeon).", "rev-vdW-DF2 forces in two fields along the normal in VASP, after a rough warm-up in PBEsol (90 atoms): 595 s on 16 vCPUs (AMD EPYC).", "PBEsol relaxation in VASP, after a rough warm-up in PBEsol (90 atoms): 364 s on 16 vCPUs (AMD EPYC).", "PBEsol force constants and dipole derivatives by finite differences in VASP, after a rough warm-up in PBEsol, 2 runs (90 atoms): 2,154 to 4,441 s each on 16 vCPUs (AMD EPYC, Intel Xeon).", "PBEsol Born charges by perturbation theory in VASP, after a rough warm-up in PBEsol (90 atoms): 2,204 s on 16 vCPUs (AMD EPYC).", "PBEsol forces in two fields along the normal in VASP, after a rough warm-up in PBEsol (90 atoms): 525 s on 16 vCPUs (AMD EPYC)."]}